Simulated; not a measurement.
{"material": "amorphous Al₆₂Ti₃₈ oxide", "nominal_atomic_percent": {"Al": 23.05, "O": 62.83, "Ti": 14.13}, "how_its_cells_were_made": "The learned potential PET-MAD-S 1.6 cooled 6 melts of about 100 atoms (starting temperature 3000 to 3400 K) at 65 to 74 K/ps, with its pressure corrected to DFT's, to 45% of their starting temperature, and then to 300 K in a few ps. VASP, in r²SCAN+rVV10 without spin, then relaxed each glass's atoms and volume at 0 K. Springs kept the hot anions from pairing. So fast a quench leaves more disorder than a real glass has, and the composition may really crystallise or unmix.", "cell": "Number 5 of 6. One cell's values scatter about the glass's.", "atoms_in_the_cell": {"Al": 22, "O": 61, "Ti": 14}, "structure": {"method": "A learned potential's quench, last relaxed in r²SCAN+rVV10 by our DFT code.", "cubic_cell_side_angstrom": 10.037, "positions_angstrom": {"Al": [[8.75, 2.73, 9.01], [6.44, 3.64, 7.41], [5.41, 1.16, 5.38], [3.02, 6.8, 0.59], [8.44, 1.38, 6.05], [9.34, 3.59, 4.11], [7.58, 3.02, 1.55], [9.46, 4.84, 7.1], [9.64, 8.79, 5.0], [9.66, 0.79, 1.17], [7.26, 8.49, 6.83], [5.68, 6.25, 5.52], [4.53, 1.63, 2.69], [4.78, 3.91, 0.35], [8.41, 6.27, 4.45], [3.97, 1.86, 8.04], [1.0, 0.51, 8.6], [0.22, 4.92, 1.22], [5.99, 1.16, 0.08], [2.22, 2.3, 0.91], [3.28, 9.45, 9.66], [6.18, 3.8, 4.26]], "O": [[5.22, 2.29, 6.84], [8.64, 9.66, 6.28], [9.67, 1.15, 9.48], [5.47, 0.06, 3.69], [3.23, 0.35, 2.88], [1.67, 6.1, 1.57], [8.98, 3.84, 0.59], [9.76, 2.15, 5.06], [8.55, 1.55, 2.24], [9.82, 7.21, 3.84], [7.27, 9.13, 1.56], [0.07, 3.43, 8.03], [1.15, 1.32, 1.86], [2.86, 3.27, 7.73], [0.87, 9.82, 4.26], [9.29, 6.53, 0.86], [4.21, 5.4, 6.37], [5.28, 4.69, 8.65], [6.24, 4.23, 1.33], [7.87, 2.4, 7.37], [7.72, 3.67, 3.36], [4.95, 2.55, 4.18], [7.58, 6.5, 2.89], [3.89, 0.05, 8.05], [4.25, 7.75, 9.49], [8.34, 9.12, 3.73], [7.17, 1.45, 4.82], [3.58, 0.29, 5.49], [7.37, 7.15, 5.54], [0.25, 4.59, 2.99], [0.07, 5.96, 8.44], [5.65, 7.31, 7.28], [4.23, 5.53, 1.0], [8.1, 7.73, 8.26], [4.83, 2.35, 9.47], [9.12, 4.9, 5.35], [7.34, 2.26, 9.92], [1.19, 0.95, 6.95], [5.02, 7.69, 2.14], [6.58, 9.74, 9.14], [4.7, 7.74, 4.93], [5.49, 5.41, 3.8], [6.75, 6.78, 0.36], [5.96, 9.67, 6.35], [6.14, 1.65, 1.9], [3.07, 7.58, 7.06], [2.36, 2.78, 4.95], [9.98, 9.15, 1.61], [2.4, 7.93, 3.44], [1.5, 3.82, 0.29], [2.66, 5.33, 4.24], [2.38, 1.15, 9.57], [2.58, 5.99, 8.99], [7.88, 4.82, 8.09], [6.48, 4.51, 5.85], [4.71, 9.98, 0.65], [3.72, 2.84, 1.62], [1.45, 8.85, 8.74], [2.5, 8.55, 1.01], [0.39, 7.78, 6.27], [1.39, 5.12, 6.65]], "Ti": [[1.32, 7.34, 7.66], [2.79, 4.36, 5.77], [1.59, 1.2, 5.27], [4.23, 8.97, 6.55], [1.69, 9.47, 2.46], [4.4, 6.25, 8.09], [7.28, 0.45, 3.16], [5.93, 8.54, 0.21], [4.25, 8.64, 3.46], [1.64, 4.32, 8.53], [5.86, 5.93, 2.04], [8.25, 6.31, 9.24], [8.56, 7.89, 2.04], [1.46, 6.27, 3.38]]}}, "density": {"method": "The volume that VASP's r²SCAN+rVV10 gave after the learned potential's quench.", "known_error": "It was 4% from the measured density (root mean square) in 45 oxide glasses and dense films.", "g_per_cm3": 3.68}, "thermal_conductivity": {"method": "Calculated by the harmonic theory of Allen and Feldman, in r²SCAN+rVV10 without spin, by our plane-wave PAW DFT code. That relaxed the cell's atoms again at its volume, to 0.003 eV/Å, and found its force constants by perturbation theory, at 500 eV and Γ. They were interpolated to 4×4×4 wavevectors, with the long-ranged forces of the Born charges. A mode's diffusivity sums its couplings to the others by the heat flux, and we gave that sum's delta function a Gaussian's standard deviation of 1.5 meV, which is four spacings of the lower half of the modes. The modes have Bose–Einstein statistics, and the structure is frozen at every temperature. Anharmonicity, the long free paths of sound waves, any electrons' heat and a film's interfaces are left out.", "known_error": "It usually reads low, and it failed its check on films. For about 55 bulk oxide glasses at room temperature, it gave a median 0.8 of the measured value, and 0.65 to 1.1 for eight in ten. About a quarter of those were measured as diffusivities, which we multiplied by our own heat capacities. For 19 oxide and nitride films the median was 0.8 too, but that range was 0.5 to 1.6, and it predicted the changes between one laboratory's films no better than assuming none. In–Zn and In–Ga–Zn oxides read 0.45 to 0.75, and no oxide of Hf or Zr could be checked. Other temperatures are nearly unchecked, and the cold values can be much lower still, as Si₃N₄'s was at 100 K.", "cautions": ["Some of these results are doubtful; see the notes after them."], "at_300_k_w_per_m_k": 1.49, "along_x_y_and_z_at_300_k_w_per_m_k": [1.46, 1.58, 1.42], "by_temperature_w_per_m_k": {"100 K": 0.563, "150 K": 0.902, "200 K": 1.16, "250 K": 1.35, "300 K": 1.49, "400 K": 1.66, "500 K": 1.76, "600 K": 1.82}, "notes_on_the_results": {"cautions": ["In this cell, halving or doubling the Gaussian changes the value at 100 K by 12%."]}}, "dielectric_response": {"method": "Perturbation theory in r²SCAN+rVV10 by our DFT code, on a shifted 2×2×2 mesh, with the ions' part from the harmonic modes at Γ. One soft mode can dominate that part in a cell.", "known_error": "These weren't themselves checked against measurements. In 356 oxide cells both constants were a median 2% above those of a method in VASP, whose static constant erred by about 25% against measured oxides. That one was 1.6 to 1.8 times too high for five of nine films with much La or Zr, and only 0.4 to 0.6 of the four highest measured constants, those of Nb₂O₅, SrTa₂O₆, LaLuO₃ and a bismuth borate.", "electronic_dielectric_constant": 4.04, "static_dielectric_constant": 16.8, "mean_born_charges_e": {"Al": 3.13, "O": -2.2, "Ti": 4.66}}, "run_times": ["r²SCAN+rVV10 relaxation, perturbation theory with a field and Allen–Feldman sums in our DFT code (97 atoms): 367 s on 16 vCPUs (AMD EPYC)."]}